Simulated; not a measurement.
{"formula": "EuCuP", "space_group": "P6_3/mmc", "property": "surface energy and work function", "of": {"face": "(0 0 0 1)", "termination": "half a plane of Eu, with CuP at 2.07 Å beneath it as cut"}, "method": {"name": "r²SCAN on a slab", "program": "dft", "known_error": "In our r²SCAN tests on four faces of Fe and Ni, work functions were 0.25 to 1.0 eV too low, and Fe's mean surface energy matched measurement; other magnets' are untested."}, "notes": ["The slab was started in the crystal's magnetic order, and no other was tried at the face.", "The surface stress is rough: in our test on one face of a metal, it went from 0.8 to 1.9 N/m with the mesh and the thickness.", "The moments are sizes, for each element's outermost atoms, however deep those lie. Each is within a sphere whose radius is about 0.4 of its atom's shortest bond, so a change in that bond at the face changes the value by that alone.", "The cut leaves half of one plane on each side, and a face that ends in a whole plane can have very different values.", "The cut breaks 21.3 Eu–Cu (3.11 Å) and 21.3 Eu–P (3.11 Å) bonds per nm², for the two new faces together.", "The slab is bare and stoichiometric. A learned potential (PET-OMat) chose its cut and starting positions, from which r²SCAN relaxed it. A reconstruction may have been missed, and no other thickness was tried.", "The remaining notes are on the crystal's structure and ground state.", "r²SCAN puts Eu's filled 4f levels too high, which narrows the gap of a compound of divalent Eu or closes it, and its volume can be 5% too small.", "r²SCAN can choose the wrong magnetic order in a metal."], "values": {"surface_energy_J_per_m2": 1.24, "work_function_eV": 2.5, "tensile_surface_stress_averaged_over_directions_N_per_m": 0.1, "outer_atoms_move_out_from_slab_middle_A": {"Eu": -0.25}, "moment_within_spheres_of_topmost_atoms_μB": {"Eu": 6.88}, "their_moment_within_spheres_in_the_crystal_μB": {"Eu": 6.79}}, "structure": {"cell": {"a": 4.032, "c": 8.267}, "sites": [["Eu", "2a", 0, 0, 0], ["Cu", "2c", "1/3", "2/3", 0.25], ["P", "2d", "1/3", "2/3", 0.75]], "relaxed_in": "r²SCAN", "starting_structure": "a calculated one from the Materials Project", "slab": {"atoms": 24, "thickness_A": 16.5, "surface_cell": {"a": 4.03, "b": 6.98, "gamma": 90.0}}}, "ground_state": {"method": "r²SCAN", "program": "dft", "energy_above_hull_meV_per_atom": 0, "magnetic_order": "ferromagnetic"}, "run_times": {"this_property": ["The learned potential PET-OMat, first guess at the structure, which DFT may not use (6 atoms): 8 s on 4 vCPUs (AMD EPYC).", "The learned potential PET-OMat, screening and relaxations of candidate slabs, 3 runs (at most 96 atoms): from 22 s (1 face) to 3.1 min (13 faces) on 16 vCPUs (AMD EPYC), summing to 4.3 min.", "r²SCAN relaxation in a fixed cell, 4 runs (spin-polarised, cell with vacuum): from 73 s (24 atoms, 54 k-points, 4 steps) to 3.2 min (24 atoms, 36 k-points, 5 steps) on 16 vCPUs (AMD EPYC), summing to 8.7 min.", "r²SCAN single point, 6 runs (spin-polarised): from 46 s (12 atoms, 896 k-points) to 4.3 min (48 atoms, 42 k-points, cell with vacuum) on 16 vCPUs, summing to 13 min.", "r²SCAN single point, 2 runs (6 atoms, spin-polarised): 3.2 min (1,764 k-points) and 3.2 min (1,750 k-points) on 4 vCPUs (AMD EPYC).", "Together these used 7.4 vCPU-hours.", "These runs were for 4 cuts of its faces together."]}}